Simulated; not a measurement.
{"formula": "Sr2Zn4InSi3", "space_group": "P-4m2", "property": "orbital make-up of the electronic states", "method": {"name": "r²SCAN, with Löwdin's projections of the states", "program": "our DFT code", "known_error": "In our tests on 61 crystals, our DFT code and VASP agreed within 0.05 eV on a centre and 1 point on a share nine times in ten, but another choice of orbitals often changes a share by 10 to 60% of itself, and typically moves a centre by 0.1 eV, or by 0.3 for an early metal's d and 0.7 for a metal's p."}, "notes": ["Our DFT code projects the states on free atoms' orbitals, made orthogonal by Löwdin's method, and our own script averages over energy, so counts and shares are approximate.", "A shell's centre is the mean energy of the middle 80% of its filled states, over all its element's atoms, and its marks are the means around their 10% and 90% points. Its count includes its share of the bonds, so a formally empty shell has one too.", "In our tests against measurement (in arXiv:1505.05245 and arXiv:2007.11150), r²SCAN put the d states of Zn and Cd 1.6 to 3.2 eV too high.", "Energies are from the Fermi level, and states are counted down to −17 eV. A shell may have gaps between its marks, so its centre is a mean and needn't be a level. Weight in a distant band can pull a mark far out, and the centre too.", "Densities of states are of both spins, and are converged to about 5%, except beside narrow peaks and in dips. Those at the Fermi level are averaged over about 0.1 eV, so beside a steep edge they take in its tail.", "The rest of the states lies in shells that aren't named, such as most elements' outer s, or in no orbital, as between the atoms. Most metals' empty p shells aren't projected on, so their neighbours' counts and shares take in part of that weight.", "The empty d shell of Sr is projected on for the shares, and not for the counts.", "The d shell of Sr is wide enough to take in part of the neighbours' states, so its weight at the Fermi level can be too high.", "These states are calculated without spin–orbit coupling, which would split In 5p."], "values": {"filled_shells": {"Zn 3d": {"electrons_per_atom": 10.0, "centre_eV": -7.77, "lower_mark_eV": -8.1, "upper_mark_eV": -7.4}, "In 5s": {"electrons_per_atom": 1.4, "centre_eV": -5.76, "lower_mark_eV": -9.5, "upper_mark_eV": -1.6}, "In 5p": {"electrons_per_atom": 2.8, "centre_eV": -3.27, "lower_mark_eV": -8.6, "upper_mark_eV": -0.7}, "Si 3p": {"electrons_per_atom": 3.9, "centre_eV": -2.85, "lower_mark_eV": -6.3, "upper_mark_eV": -0.8}}, "states_at_the_fermi_level_per_eV_per_atom": 0.22, "mean_states_per_eV_per_atom_in_ranges_from_the_fermi_level": {"−1.5 to 0 eV": 0.32, "−0.3 to 0 eV": 0.2, "0 to 0.3 eV": 0.19, "0 to 1.5 eV": 0.23}, "shares_at_the_fermi_level_percent": {"Si 3p": 39, "Sr 4d": 21, "In 5p": 14, "In 5s": 4, "Zn 3d": 2, "the rest": 20}, "states_at_the_fermi_level_per_eV_per_atom_of_its_element": {"Sr 4d": 0.23, "Zn 3d": 0.011, "In 5s": 0.091, "In 5p": 0.3, "Si 3p": 0.28}}, "structure": {"cell": {"a": 4.317, "c": 10.791}, "sites": [["Sr", "2g", 0, 0.5, 0.2377], ["Zn", "1a", 0, 0, 0], ["Zn", "1b", 0.5, 0.5, 0], ["Zn", "2g", 0, 0.5, 0.6467], ["In", "1c", 0.5, 0.5, 0.5], ["Si", "1d", 0, 0, 0.5], ["Si", "2g", 0, 0.5, 0.872]], "relaxed_in": "r²SCAN", "starting_structure": "a calculated one from the Alexandria database"}, "ground_state": {"method": "r²SCAN", "program": "our DFT code", "energy_above_hull_meV_per_atom": 36, "magnetic_order": "none"}, "notes_on_the_results": {"notes": ["Within 1.5 eV of the Fermi level the density of states, per eV and atom and averaged over about 0.1 eV, is highest (0.55) at +1.45 eV. Within 1.5 eV of the Fermi level it is lowest (0.10) at +0.65 eV."]}, "run_times": {"this_property": ["Our DFT code, r²SCAN single point with density of states, 2 runs (10 atoms, 256 k-points, 1,350-point k-mesh for the density of states): 22 to 23 s each on 16 vCPUs (AMD EPYC).", "Of these, the runs added for the analysis of the shells (methods run: r²SCAN) used 6.1 vCPU-minutes.", "Of these, the runs added for the analysis of the Fermi level (methods run: r²SCAN) used 5.9 vCPU-minutes.", "A calculation may also rest on runs that weren't added for it."]}}